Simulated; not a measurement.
{"formula": "Rb3TiF7", "space_group": "P4/mbm", "property": "relaxed structure and formation energy", "method": {"name": "r²SCAN", "program": "dft", "known_error": "On oxides and halides in our tests, it missed measured formation enthalpies by 0.07 eV per atom and volumes by 1% on average. Its competing phases and elements may have used one too. Put on one zero, their energies agreed within 0.13 meV per atom in nine of ten, but about one magnetic run in fifty ended in another state."}, "notes": ["A learned potential took the relaxation's first steps, and DFT finished it. No distortion of lower symmetry was looked for, except any that an order of spins or orbitals brings, so the crystal may be unstable against one.", "The hull is built from a list of measured and predicted phases of these elements, in the same method. Most of those were relaxed by a learned potential and then loosely by DFT, which in a few left the potential's cell as it was.", "In our tests the cohesive energies of 22 transition metals missed by 0.4 eV per atom on average, and a compound carries its elements' errors in proportion.", "A label such as Rb1 counts that element's sites, in the structure's order.", "The formation energy is relative to bcc Rb, ω-Ti (lower in r²SCAN than its usual form) and F₂ molecules.", "Our list of phases has no other structure of this formula, so none was compared.", "The gap of a halide in r²SCAN is typically 25 to 35% too narrow, by our tests."], "values": {"formation_energy_eV_per_atom": -3.41, "energy_above_hull_meV_per_atom": 7, "cohesive_energy_eV_per_atom": 4.6, "band_gap_eV": 3.68, "gap_is_direct": true, "least_direct_gap_eV": 3.68, "density_g_per_cm3": 3.74, "volume_Å3_per_atom": 17.63, "magnetic_order": "none", "dimensions_of_bonding": 3, "is_polar": false, "nearest_neighbours_Å": {"Ti–F": 1.87, "Rb–F": 2.77}, "neighbours": {"Rb1": "6 F (2 at 2.97 and 4 at 3.02 Å) [RbF₆ octahedron; 8 more F at 3.52 Å]", "Rb2": "10 F at 2.77 to 3.01 Å", "Ti": "6 F at 1.87 Å [TiF₆ octahedron]", "F1": "6 Rb (4 at 2.94 and 2 at 2.97 Å)", "F2": "1 Ti at 1.87 Å and 4 Rb (2 at 2.99 and 2 at 3.02 Å)", "F3": "1 Ti at 1.87 Å and 3 Rb (1 at 2.77 and 2 at 3.01 Å)"}, "shortest_distances_of_other_pairs_Å": {"Rb–Ti": 3.68}, "lowest_mixture_of_other_formulas": [{"formula": "Rb2TiF6", "space_group": "P-3m1", "share_of_atoms": 0.818, "formation_energy_eV_per_atom": -3.539, "structure_is_by_analogy": true}, {"formula": "RbF", "space_group": "Fm-3m", "share_of_atoms": 0.182, "formation_energy_eV_per_atom": -2.87, "structure_is_from": "the Materials Project"}], "energy_above_that_mixture_meV_per_atom": 7}, "measured": ["Measured at an unlisted temperature: a = 8.202 Å and c = 5.979 Å (Hofmann and Hoppe, Zeitschrift für anorganische und allgemeine Chemie 458, 151, 1979; COD 1531504). The relaxed volume is 3.6% smaller. In the measured cell, the relaxed fractional coordinates put every atom within 0.06 Å of its measured place.", "Measured on Rb3TiF7 (phase not stated): density 3.63 g/cm³.", "Measured: volume 18.28 Å³/atom (diffraction)."], "structure": {"cell": {"a": 8.075, "c": 5.949}, "sites": [["Rb", "2a", 0, 0, 0], ["Rb", "4h", 0.1898, 0.6898, 0.5], ["Ti", "2d", 0, 0.5, 0], ["F", "2b", 0, 0, 0.5], ["F", "4g", 0.1636, 0.6636, 0], ["F", "8k", 0.3863, 0.8863, 0.2263]], "relaxed_in": "r²SCAN", "before_relaxation": {"source": "a measured one from the Crystallography Open Database", "space_group": "P4/mbm", "cell": {"a": 8.202, "c": 5.979}, "sites": [["Rb", "2a", 0, 0, 0], ["Rb", "4h", 0.195, 0.695, 0.5], ["Ti", "2d", 0, 0.5, 0], ["F", "2b", 0, 0, 0.5], ["F", "4g", 0.1647, 0.6647, 0], ["F", "8k", 0.3836, 0.8836, 0.2259]]}}, "notes_on_the_results": {"notes": ["The relaxed crystal is itself among the listed phases, one from the Materials Project, and the Materials Project or the COD lists a sample in its space group.", "No moments survive from a start with parallel spins.", "The band gap is direct, at Γ."]}, "run_times": {"relaxation_and_ground_state": ["The learned potential PET-MAD, first guess at the structure, which DFT may not use (22 atoms): 11 s on 4 vCPUs (AMD EPYC).", "r²SCAN single point, 2 runs (22 atoms): 19 s (24 k-points, spin-polarised) and 25 s (175 k-points) on 4 vCPUs (AMD EPYC).", "r²SCAN relaxation (22 atoms, 24 k-points, 5 steps): 18 s on 4 vCPUs (AMD EPYC).", "r²SCAN single point with band energies (22 atoms, 24 k-points, bands at 58 k-points): 13 s on 16 vCPUs (AMD EPYC).", "r²SCAN single point with band energies (22 atoms, 24 k-points, bands at 19 k-points): 16 s on 4 vCPUs (AMD EPYC).", "Together these used 9.4 vCPU-minutes."]}}